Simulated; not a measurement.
{"formula": "Ca2ZnBiAs", "space_group": "P2_1/m", "property": "lattice thermal conductivity", "of": {"temperature_K": 300}, "method": {"name": "the phonons' Boltzmann equation with three-phonon, four-phonon and isotope scattering, and wave-like tunnelling between branches, on forces from r²SCAN+rVV10", "program": "The DFT code, phono3py 4.13 and FourPhonon 1.3, with our own scripts for the force constants", "known_error": "In our test of r²SCAN near 300 K on 44 crystals that are bonded in three dimensions, it lay typically 13% above single crystals' measured values and 50% above polycrystals', and one in ten was off by a factor of 2."}, "notes": ["The crystal is taken as perfectly ordered, and any mixing of its elements on one kind of site, as in a solid solution, would usually lower the conductivity, and greatly if their masses differ widely.", "The conductivity is a mean over directions, for the perfect lattice as it is at 0 K, whether or not that survives to this temperature.", "The force constants were fitted to the forces in 142 randomly displaced supercells, with Born charges found by perturbation theory with r²SCAN.", "The strongest bonds set the cubic forces' share, which says little of a loosely held atom.", "The carriers' medians are weighted by the heat that each mode carries, and that of the free path needn't be the product of the other two. These medians follow whichever modes still carry the heat, so more scattering can raise them.", "The carriers' speed along a direction is only its part that way, and the figures that name no direction are of the mean.", "Branches are counted from the lowest at each wavevector.", "The phonons' mesh has 945 wavevectors, and a listed mode's share of the heat is that of all its equivalent wavevectors together. The modes nearest Γ also stand for the longer waves that the mesh misses, so their shares, and those of the lowest frequencies, depend on the mesh.", "Tunnelling between branches is in the conductivity, and is left out of the shares of the heat and of the medians.", "Wavevectors q are in the reciprocal axes of the conventional cell.", "The vibrations are calculated without spin–orbit coupling, which can shift them with such heavy atoms.", "The remaining notes are on the crystal's structure and ground state.", "Without spin–orbit coupling, the gap in r²SCAN+rVV10 of a compound of Pb, Bi or Po can be far wider than the real one, as it is in PbTe and Bi₂Te₃.", "With spin–orbit coupling a gap in r²SCAN+rVV10 is usually too narrow, so it needn't be nearer the real one than the gap without."], "structure": {"cell": {"a": 7.471, "b": 4.366, "c": 8.913, "beta": 105.8}, "sites": [["Ca", "2e", 0.1857, 0.25, 0.3964], ["Ca", "2e", 0.2244, 0.25, 0.9764], ["Zn", "2e", 0.511, 0.25, 0.7321], ["Bi", "2e", 0.7073, 0.25, 0.302], ["As", "2e", 0.8354, 0.25, 0.8213]], "relaxed_in": "r²SCAN+rVV10", "starting_structure": "a calculated one from the Alexandria database"}, "values": {"conductivity_W_per_m_K": 1.6, "conductivity_by_axis_W_per_m_K": {"a": 1.3, "b": 2.5, "c": 0.89}, "principal_conductivities_W_per_m_K": [0.89, 1.3, 2.5], "isotopically_pure_conductivity_W_per_m_K": 1.6, "conductivity_in_100_nm_grains_W_per_m_K": 1.1, "conductivity_by_axis_within_one_100_nm_grain_W_per_m_K": {"a": 0.85, "b": 1.8, "c": 0.68}, "frequency_below_which_heat_is_carried_in_100_nm_grains_cm-1": {"50%": 40, "90%": 112}, "percent_of_heat_by_the_lowest_three_branches_in_100_nm_grains": 57, "lattice_thermal_diffusivity_mm2_per_s": 1.1, "isochoric_heat_capacity_MJ_per_m3_K": 1.42, "heat_carriers": {"median_free_path_nm": 25, "median_speed_km_per_s": 1.8, "median_lifetime_ps": 14, "percent_of_heat_capacity_that_carries_half_the_heat": 0.84}, "heat_carriers_along_the_best_direction": {"median_speed_km_per_s": 1.6, "median_lifetime_ps": 12, "percent_of_heat_capacity_that_carries_half_the_heat": 0.62}, "heat_carriers_along_the_worst_direction": {"median_speed_km_per_s": 1.1, "median_lifetime_ps": 13, "percent_of_heat_capacity_that_carries_half_the_heat": 0.46}, "frequency_below_which_heat_is_carried_cm-1": {"50%": 29, "90%": 95}, "percent_of_heat_by_frequency_cm-1": {"0 to 20": 24, "20 to 40": 40, "40 to 60": 15, "60 to 80": 6, "80 to 100": 5, "100 to 120": 4, "120 to 140": 1, "140 to 160": 1, "over 160": 5}, "percent_of_heat_by_branch": {"1": 23, "2": 23, "3": 23, "4": 4, "5": 5, "6": 3, "7 to 30": 20}, "modes_that_carry_the_most_heat": [{"branch": 3, "at": "q = (0, 1/15, 0)", "equivalent_wavevectors": 2, "frequency_cm-1": 22, "speed_km_per_s": 4.2, "lifetime_ps": 94, "percent_of_heat": 6.5}, {"branch": 3, "at": "q = (1/9, 1/15, 0)", "equivalent_wavevectors": 4, "frequency_cm-1": 28, "speed_km_per_s": 3.7, "lifetime_ps": 44, "percent_of_heat": 4.0}, {"branch": 2, "at": "q = (1/9, 0, 0)", "equivalent_wavevectors": 2, "frequency_cm-1": 12, "speed_km_per_s": 2.2, "lifetime_ps": 220, "percent_of_heat": 3.9}, {"branch": 2, "at": "q = (0, 1/15, 0)", "equivalent_wavevectors": 2, "frequency_cm-1": 12, "speed_km_per_s": 2.3, "lifetime_ps": 84, "percent_of_heat": 1.7}, {"branch": 3, "at": "q = (1/9, 1/15, −1/7)", "equivalent_wavevectors": 4, "frequency_cm-1": 29, "speed_km_per_s": 3.6, "lifetime_ps": 19, "percent_of_heat": 1.6}, {"branch": 1, "at": "q = (0, 1/15, 1/7)", "equivalent_wavevectors": 4, "frequency_cm-1": 14, "speed_km_per_s": 2.0, "lifetime_ps": 52, "percent_of_heat": 1.5}, {"branch": 3, "at": "q = (0, 1/15, 1/7)", "equivalent_wavevectors": 4, "frequency_cm-1": 28, "speed_km_per_s": 3.5, "lifetime_ps": 17, "percent_of_heat": 1.5}, {"branch": 1, "at": "q = (1/9, 1/15, −1/7)", "equivalent_wavevectors": 4, "frequency_cm-1": 14, "speed_km_per_s": 1.7, "lifetime_ps": 73, "percent_of_heat": 1.4}], "heat_capacity_weighted_anharmonic_linewidth_percent_of_frequency": 2.5, "cubic_forces_at_classical_thermal_displacements_percent_of_harmonic": 22, "four_phonon_percent_of_heat_carrying_phonons_scattering": 10, "tunnelling_percent_of_conductivity": 7}, "ground_state": {"method": "r²SCAN+rVV10", "program": "dft", "energy_above_hull_meV_per_atom": 63, "magnetic_order": "none"}, "notes_on_the_results": {"notes": ["The direction of the lowest principal value lies 1° from c.", "The conductivity would be 11% higher without four-phonon scattering, and 1% lower in the relaxation-time approximation.", "Our own correction for the longest sound waves, which phono3py's mesh samples poorly, gives 13% of the conductivity.", "The grains' walls are taken to scatter every phonon. The conductivity in grains includes 0.11 W/(m K) of tunnelling, which was calculated again with the walls' scattering added to the modes' widths. The values by axis within one grain include tunnelling.", "Tunnelling isn't calculated again for the mean values without four-phonon scattering and with one isotope of each element, but is held at 0.11 W/(m K).", "By the fitted force constants, the lowest optical mode at Γ is 35 cm⁻¹, with 62% of its kinetic energy on Bi, 20% on As and 13% on Ca; and the lowest mode of the waves that double the cell, at q = (1/2, 0, 0), is 18 cm⁻¹, moving the atoms mostly along c, with 61% of its kinetic energy on Bi, 19% on As and 17% on Ca. Under 40 cm⁻¹ the fit can be off by tens of cm⁻¹, and can hide a weak instability. A mode can be low because its atoms are heavy, so these shares needn't show which atom is held most loosely.", "A separate calculation of its harmonic spectrum, by frozen waves, found no imaginary mode at its own wavevectors."]}, "run_times": {"this_property": ["Drawing of randomly displaced supercells: 1 s on 4 vCPUs (AMD EPYC).", "r²SCAN+rVV10 single point, 146 runs: from 7 s (30 atoms, 8 k-points) to 32 s (50 atoms, 9 k-points) on 16 vCPUs, summing to 34 min.", "r²SCAN DFPT permittivity and Born charges with their ground state (10 atoms, 140 k-points, further k-points of its own for the field's response): 3.4 min on 16 vCPUs (AMD EPYC).", "phono3py and FourPhonon, phonon Boltzmann transport with three-phonon scattering and randomly sampled four-phonon processes, after a fit of force constants to given forces (10 atoms, 945 three-phonon q-points): 5.8 min on 16 vCPUs (AMD EPYC).", "Together these used 11 vCPU-hours."]}}